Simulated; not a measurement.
{"formula": "CaHgSn", "space_group": "P6_3mc", "property": "Mössbauer parameters", "of": {"nucleus": "119Sn"}, "method": {"name": "r²SCAN", "program": "dft", "known_error": "In our tests its isomer shifts missed 27 measured ones by 0.12 mm/s on average, and its splittings were typically a quarter off, and too large for tin(II)."}, "notes": ["The parameters are for atoms at rest. Velocities are for the γ ray of 23.87 keV. The splitting has the sign of eQVzz, for the excited level's tabulated quadrupole moment Q of −132 mb (Stone, IAEA, INDC(NDS)-0833, 2021).", "The isomer shift is against CaSnO₃ or SnO₂, from the density at the nucleus by a straight line that is fitted to the measured shifts of 27 sites. How well it ranks similar crystals hasn't been tested.", "Spin–orbit coupling is left out, which can move the gradients at and beside Hg and Sn. In our tests it moved some heavy elements' by next to nothing, and Bi's in Bi₂Se₃ by over half."], "structure": {"cell": {"a": 4.834, "c": 7.809}, "sites": [["Ca", "2a", 0, 0, 0], ["Hg", "2b", "1/3", "2/3", 0.1854], ["Sn", "2b", "1/3", "2/3", 0.7873]], "relaxed_in": "r²SCAN", "starting_structure": "a calculated one from the Materials Project"}, "values": {"sites": {"Sn": {"isomer_shift_mm_per_s": 1.95, "quadrupole_splitting_mm_per_s": -0.29, "Vzz_1e21_V_per_m2": 3.52, "asymmetry": 0, "Vzz_axis": "along c (towards a neighbouring Hg)"}}}, "ground_state": {"method": "r²SCAN", "program": "dft", "energy_above_hull_meV_per_atom": 0, "magnetic_order": "none"}, "notes_on_the_results": {"notes": ["By Löwdin's projections, Sn's valence shell holds 1.57 s and 3.59 p electrons, of which the p orbital along the axis of Vzz holds 1.16 electrons, and the two across it 1.21 each on average. These counts move charge from anions to cations, so they compare only between sites with like neighbours, and to about 0.03 electron. In our tests an imbalance of under 0.2 electron followed the gradient poorly. In a few test crystals an s electron was worth about +3.6 mm/s of shift, and a p electron −0.4."]}, "run_times": {"this_property": ["r²SCAN single point with electric field gradients (6 atoms, 3,179 k-points): 14 s on 16 vCPUs (AMD EPYC).", "r²SCAN single point with electric field gradients (6 atoms, 1,352 k-points): 23 s on 4 vCPUs (AMD EPYC).", "r²SCAN single point (6 atoms, 700 k-points): 16 s on 4 vCPUs (AMD EPYC).", "Together these used 6.3 vCPU-minutes."]}}